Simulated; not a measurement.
{"film": "amorphous In₂O₃", "guest": "V", "method": "Plane-wave PAW DFT in our DFT code, at Γ, in fixed periodic cells with one added atom of the guest. Many starts were proposed by a learned potential, and r²SCAN found every structure here, with a cutoff of 330 eV, coarse grids and a held total spin. Energies are single points at those structures, with a free spin and the program's search for lower electronic states, in r²SCAN, r²SCAN+rVV10 and PBEsol at 570 eV, and in HSE06 and DD-PBE0 at 510 eV. (The cutoffs are smooth, and the program's warnings quote their upper ends, 10% higher.) Another method may prefer another site, spin or path than r²SCAN's. DD-PBE0 is PBE0 with 1/ε∞ of exact exchange, here 0.23. A full shell with a wide gap was tested for a magnetic state only in r²SCAN. There is no spin–orbit coupling, and no thermal or zero-point term. A cell's highest filled and lowest empty Kohn–Sham levels are given where they lie at the guest, shifted for its images, which can put them outside the gap.", "cells": "The film is modelled by 6 periodic cells, with no surface, which were chosen from 8 for a low energy and a wide gap. First the learned potential PET-MAD-S 1.6 quenched them from the melt at a median rate of about 60 K/ps, with springs to keep hot anions from pairing. r²SCAN, in an earlier build of our DFT code, then aged each by keeping whichever of over 100 local disturbances lowered it, and r²SCAN+rVV10 relaxed it to zero stress. This record uses 2 of them.", "check_against_measurements": "We found no measured energy of solution or charge level to check these against. Ten ions' bonds in silica, two silicate glasses and As₂Se₃ were a mean of 3.7% from those in X-ray absorption, and mostly too long, which missed our mark of 3%. The measured ions have compensating charges nearby, which these lack, and six are in a glass of another composition.", "known_errors": "Cells scatter by a median 0.14 eV, and in 10 trials another seed's first search moved the stablest energy by a mean of 0.15 eV (each about 6% of a typical one), and at worst by 0.65 eV. In cells four times as large, 9 energies at charge +1 moved by a mean of 0.02 eV (about 1%), 16 at +2 by 0.10 eV (2%), and 10 at higher charges by 0.25 eV (5%), and at worst by 0.53 eV. About a tenth of charged sites have a potential that is centred away from the guest, and can be further off. VASP's r²SCAN, at the same structures, differed from 21 energies of solution by a mean of 0.04 eV (1.5%). A search twice as hard found a site over 0.1 eV lower for 16 of 81 charges, and ended that much higher for 3. Real films have rarer and deeper sites, and other defects, than a few small cells do, and their density may differ.", "film_alone": {"atoms_in_a_cell": {"In": 42, "O": 63}, "density_g_per_cm3": 7.13, "r²SCAN_permittivity_at_Γ_as_a_median_of_three_cells": {"static": 15.25, "optical": 4.4}, "gap_at_Γ_eV": {"r²SCAN": 1.14, "r²SCAN+rVV10": 1.1, "PBEsol": 0.56, "HSE06": 2.1, "DD-PBE0": 2.64}}, "definitions": "An energy of solution is that of moving one atom from its own crystal (bcc V, relaxed in each semilocal method on a dense mesh), or from the vacuum, to the lowest site found in a cell. Any electrons go to or from the middle of that method's gap. A real contact sets another Fermi level, and each eV higher adds the charge × 1 eV, so a negative energy needn't mean that the metal dissolves. A charge is the whole cell's, and needn't be the guest's oxidation state. Its images are corrected by Kumagai and Oba's scheme. Charges from 0 to +5 were tried. A learned potential relaxed over 100 starts in a cell, in its voids and its bonds, and at each charge r²SCAN relaxed the lowest few and some others. In cell 1 r²SCAN also started from low sites found there for Ta. The guest replaces no atom, so a slow reaction with the film could end lower. A charge has values only if r²SCAN leaves no loose electron, hole or spin in the film in at least half of the cells, though the film's own bonds may take up or give a pair of electrons. A level under 0 or over the gap lies in a band. Two of the film's atoms count as bonded up to 0.33 Å over their covalent radii's sum, unless both are Si, Ge, B or P and they share two or more N, O or C neighbours. A bond is listed as broken or made only if their distance also changes by over 0.5 Å, and a metal's contacts with metals, Si or Ge aren't listed.", "references'_moments_μB": {"the_free_atom": 5.0}, "methods_agree_on": {"the_sign_from_its_crystal": true, "the_sign_from_the_free_atom": true}, "charges_with_no_value": {"0": "In r²SCAN an electron lies in the film, away from the guest, in most or all of the cells.", "+1": "In r²SCAN an electron lies in the film, away from the guest, in most or all of the cells.", "+2": "In r²SCAN an electron lies in the film, away from the guest, in most or all of the cells.", "+3": "In r²SCAN an electron lies in the film, away from the guest, in most or all of the cells.", "+4": "In r²SCAN an electron lies in the film, away from the guest, in most or all of the cells."}, "doubts": ["Some of these results are doubtful; see the notes after them."], "notes_on_the_results": {"doubts": ["The search found the cell lower at mid-gap at charge +3 and +4, which has no value."]}, "run_times": ["the guest's starting places, by geometry alone, 2 runs: 6 to 7 s each on 4 vCPUs (AMD EPYC 9755).", "relaxations with a learned potential, and not DFT, 24 runs (106 atoms): 4 to 15 s each on one shared H100.", "relaxations at each charge, in r²SCAN at the searches' cutoff, in our DFT code, 2 runs (106 atoms): 81 to 115 s each on one H100.", "relaxations at each charge, in r²SCAN at the searches' cutoff, in our DFT code, 4 runs (106 atoms): 1 to 65 s each on 4 vCPUs (AMD EPYC 9755).", "relaxations of the film with the guest taken out, in r²SCAN at the searches' cutoff, in our DFT code, 3 runs (105 atoms): 148 to 298 s each on 4 vCPUs (AMD EPYC 9755).", "single points in r²SCAN, with the search for lower states, in our DFT code, 3 runs (105 atoms): 57 to 83 s each on 8 vCPUs (AMD EPYC 9755).", "single points in r²SCAN, then r²SCAN+rVV10, then PBEsol, with the search for lower states, in our DFT code, 4 runs (105 to 106 atoms): 98 to 264 s each on 8 vCPUs (AMD EPYC, AMD EPYC 9755).", "single points in HSE06, then DD-PBE0, with the search for lower states, in our DFT code, 2 runs (105 atoms): 24 to 28 s each on one H200.", "single points in HSE06, then DD-PBE0, with the search for lower states, in our DFT code, 2 runs (106 atoms): 39 to 45 s each on one H100.", "the free atom in r²SCAN, in our DFT code (1 atoms): 92 s on 8 vCPUs (AMD EPYC).", "the free atom in r²SCAN+rVV10, in our DFT code (1 atoms): 97 s on 8 vCPUs (AMD EPYC).", "the free atom in PBEsol, in our DFT code (1 atoms): 85 s on 8 vCPUs (AMD EPYC).", "the free atom in HSE06, in our DFT code (1 atoms): 114 s on 8 vCPUs (AMD EPYC).", "the free atom in DD-PBE0, in our DFT code (1 atoms): 277 s on 8 vCPUs (AMD EPYC 9755).", "the guest's own crystal, relaxed in r²SCAN, in our DFT code (1 atoms): 15 s on 8 vCPUs (AMD EPYC).", "the guest's own crystal, relaxed in r²SCAN+rVV10, in our DFT code (1 atoms): 14 s on 8 vCPUs (AMD EPYC).", "the guest's own crystal, relaxed in PBEsol, in our DFT code (1 atoms): 9 s on 8 vCPUs (AMD EPYC)."]}